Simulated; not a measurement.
{"formula": "ThGe2", "space_group": "Cmcm", "property": "pair of antisites", "of": {"defect": "Ge and Th on each other's sites", "charge": 0}, "method": {"name": "r²SCAN supercell, relaxed in a fixed cell", "program": "dft", "known_error": "It wasn't checked against measurement; in our tests larger cells changed it by up to 0.52 eV, and may change it by more where the two atoms aren't neighbours or leave their sites."}, "notes": ["Two nearby atoms of unlike elements, from among Ge and Th, were exchanged in a supercell of 54 atoms that repeats every 10.6 Å, and all atoms were relaxed in the fixed cell.", "An element's sites are numbered in the order in which the structure lists them.", "The values leave out spin–orbit coupling.", "The remaining notes are on the crystal's structure and ground state.", "A real form can lie above another if it is made at high pressure or temperature. DFT can also misrank two forms, as r²SCAN puts rutile above anatase, and hcp Co above bcc."], "structure": {"cell": {"a": 4.144, "b": 17.15, "c": 3.982}, "sites": [["Th", "4c", 0, 0.1096, 0.25], ["Ge", "4c", 0, 0.4538, 0.25], ["Ge", "4c", 0, 0.7489, 0.25]], "relaxed_in": "r²SCAN", "starting_structure": "a calculated one from the Materials Project"}, "values": {"energy_to_exchange_two_nearby_atoms_eV": 2.94}, "ground_state": {"method": "r²SCAN", "program": "dft", "energy_above_hull_meV_per_atom": 23, "magnetic_order": "none"}, "notes_on_the_results": {"notes": ["The cheapest pair is Ge2–Th (3.14 Å), whose exchange takes 2.94 eV.", "The mean distance to the atoms that were nearest to each site goes from 3.01 to 3.32 Å with Th on Ge2's site (3 Th and 5 Ge, which end at 2.90 to 3.96 Å) and from 3.17 to 3.26 Å with Ge on Th's site (9 Ge and 1 Th, which end at 2.54 to 3.79 Å). Those atoms are each site's nearest before the swap, and needn't be so afterwards. The distances that shorten by 0.4 Å or more, to under 3.6 Å, are 1 Ge–Th from 3.98 to 2.99 Å, 2 Ge–Th from 4.08 to 3.33 Å and 3 Ge–Ge from 3.09 to 2.56 Å. In all, 1 Ge and 1 Th move by 1.0 to 1.1 Å.", "The final run's finer k-points raised the swap's energy by 0.17 eV, which is included. The swap is set against the supercell relaxed without it, which lies 0.02 eV above the undistorted crystal. A learned potential (PET-OMat) gave DFT its first guesses, and found no other low minimum by pushing the atoms around this pair, leaving aside any in which it goes back. Also relaxed: Ge1–Th (3.07 Å), 0.18 eV higher; Ge2–Th (3.16 Å), 0.20 eV higher. That comparison is only on the relaxation's coarser k-points. A further pair was relaxed only with that potential, which puts Ge1–Th (3.38 Å) higher, though it can misrank them.", "The remaining notes are on the crystal's structure and ground state.", "The crystal lies 23 meV per atom above another structure of this formula, one from the Materials Project in space group Cmmm."]}, "run_times": {"this_property": ["The learned potential PET-OMat, relaxations of a supercell with an antisite pair (54 atoms, 4 defect positions): 43 s on 16 vCPUs (AMD EPYC).", "r²SCAN relaxation in a fixed cell, 4 runs (54 atoms, 16 k-points): from 38 s (5 steps) to 98 s (8 steps) on 16 vCPUs (AMD EPYC), summing to 4.3 min.", "r²SCAN single point, 2 runs (6 atoms): 8 s (144 k-points) and 25 s (1,152 k-points) on 4 vCPUs (AMD EPYC).", "r²SCAN single point, 2 runs (54 atoms, 128 k-points): 2.3 to 3.2 min each on 16 vCPUs (AMD EPYC).", "Together these used 2.8 vCPU-hours.", "Its runs, timed or not, include those on the perfect crystal."]}}